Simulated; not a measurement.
{"material": "amorphous SiO₂/largely crystalline HfO₂ with an oxide layer of 50% Sc and 50% W", "family": "dipole layers between amorphous silica and largely crystalline hafnia", "design": {"dopant": "W", "codopant": "Sc", "share": 50}, "added_cations_1e14_per_cm2": {"Sc": 3.63, "W": 3.63}, "method": "Learned potentials made this structure. NEP89 quenched the two films, and PET-MAD relaxed them, and then, with every mass set to 25 u, melted the middle of the stack at 5000 K, held it at 3200 K for 4.5 ps, cooled it to 1400 K in 9 ps and then to 100 K, and relaxed it. r²SCAN at 500 eV (PAW, Γ point, dipole correction) then relaxed it for up to 12 steps, towards 0.12 eV/Å. Atoms tagged 0 stayed where the potentials put them, and those tagged 2 moved as one body. The undoped stacks' and crystalline oxides' values were calculated beforehand in the DFT code, with the same PAW files. A threshold shift is the vacuum step of a blank, which is the same stack with a layer of HfO₂, less this stack's.", "check_against_measurements": "This method missed its check: for six elements, differences between mean shifts were 0.32 V off, where 0.25 was allowed and predicting no change gives 0.44. That supports a large change's direction, and not its size. The other quantities are unchecked. Measured with Sc alone, in other stacks: −0.05 V for a whole film of its oxide, with fixed charge taken out (Adachi et al., ECS Transactions 11(4), 157, 2007). No measured shift was compared for W.", "limits": "There is no silicon channel, gate metal or fixed charge, and the layer was put at the interface by hand. The potentials have no explicit long-range electrostatics. PET-MAD's energies favour large dipoles more than r²SCAN's do, so it probably exaggerates differences between layers. The slab's free faces can set its gap. The melt's height is fixed by an assumed volume for each oxide, which the added thickness mostly repeats.", "note": "This is one small glass. Its step scatters from glass to glass by 0.6 to 1.2 V, depending on the layer, so only the mean of many is a prediction. A state's shares are as the DFT code divides it among the atoms, and another division would give other shares.", "zero_of_the_shifts": "The blank only adds HfO₂ to HfO₂, which should shift nothing, yet its vacuum step lies 0.26 ± 0.05 V from that of the stack with no layer, for an unknown cause. So the zero of these shifts is unsure by about that much, and those from the blank were mostly more negative than the measured ones. This layer's mean shift is negative from the blank and positive from the stack with no layer, so the calculation doesn't show which way it moves a threshold.", "threshold_shift_of_all_cells_V": {"mean": -0.121, "standard_error": 0.074, "cells": 128, "mean_from_the_stack_with_no_layer": 0.144}, "r2SCAN": {"vacuum_step_hafnia_less_silica_eV": -1.152, "slab_gap_eV": 3.254, "highest_filled_state_shares": {"O": 0.94, "Si": 0.01, "Hf": 0.01, "W": 0.01, "Sc": 0.03}, "lowest_empty_state_shares": {"O": 0.37, "Si": 0.0, "Hf": 0.04, "W": 0.53, "Sc": 0.06}, "threshold_shift_V": -0.276, "largest_force_left_eV_per_angstrom": 0.34, "dopants": {"Sc": {"effective_coordination_number": 4.38, "oxygen_bond_angstrom": 2.019, "share_of_its_oxygens_on_Si": 0.26, "share_of_its_oxygens_on_Hf": 0.42}, "W": {"effective_coordination_number": 4.84, "oxygen_bond_angstrom": 1.863, "share_of_its_oxygens_on_Si": 0.05, "share_of_its_oxygens_on_Hf": 0.55}}, "Si_O_Si_bridges": 45, "oxygens_on_one_Si": 6, "O_O_bonds": 0}, "structure_from_the_learned_potentials": {"cell_angstrom": [10.5, 10.5, 30.0], "elements": "O Si Si Si O O O Si O O O Si Si O Si O Si Si Si O Si O O Si O O O Si Si O O O O O Si O O Si O O Si O O O O Si O O Si O O O O Si O Si O O O Si Si O O Si O O O O O O O O O O O O O O O Hf O O O Hf O O O Hf O O Hf O Hf O O O O Hf O O O Hf O O Hf O O Hf Hf Hf O O O Hf O Hf O O O O O Hf Hf Hf Hf O O O Hf Hf O O Hf O O O Hf Hf Hf O Hf O O O O W O O O O O Sc O O O O O O O O W Sc O O W Sc O W Sc O", "tags": "00111100000110111001000110100110001110100111110011010100111110001101111012212111111212121221211121122221122121122121221212122111122212221121222111111111111111111111111111", "positions_angstrom": [[3.377, 3.662, 6.014], [4.443, 4.417, 6.997], [7.228, 6.653, 9.137], [2.938, 0.598, 13.668], [7.944, 7.082, 12.3], [3.489, 4.937, 13.215], [4.053, 10.207, 8.462], [3.452, 9.07, 7.459], [10.32, 10.194, 5.827], [0.429, 7.787, 7.11], [9.6, 4.135, 7.325], [3.713, 8.775, 11.958], [4.824, 0.315, 9.773], [0.727, 4.237, 5.37], [5.342, 1.467, 15.392], [3.598, 9.618, 13.364], [0.845, 7.837, 11.422], [1.226, 7.245, 8.459], [0.24, 4.218, 8.444], [5.069, 0.608, 16.765], [5.361, 7.169, 6.942], [0.87, 9.965, 8.282], [9.397, 2.346, 5.336], [8.47, 8.324, 11.354], [2.181, 8.743, 11.473], [4.699, 8.564, 6.555], [8.268, 1.957, 10.984], [9.644, 3.925, 5.738], [10.428, 0.563, 8.957], [1.036, 6.541, 12.329], [9.048, 10.464, 9.52], [4.219, 6.012, 6.875], [7.773, 5.666, 7.969], [6.551, 6.678, 5.95], [1.443, 2.136, 11.297], [4.366, 1.858, 10.079], [9.953, 3.776, 9.79], [0.819, 9.331, 6.782], [4.024, 1.495, 14.42], [2.749, 7.837, 8.297], [1.814, 3.294, 6.216], [8.211, 7.763, 9.817], [2.39, 1.296, 12.296], [9.536, 1.015, 14.401], [6.108, 5.31, 12.864], [4.517, 5.563, 12.203], [6.019, 4.172, 6.605], [0.948, 5.666, 8.555], [7.829, 0.463, 10.461], [6.444, 0.468, 9.624], [9.992, 1.498, 7.704], [0.815, 1.2, 10.128], [1.41, 1.772, 5.806], [3.843, 3.411, 10.01], [2.364, 9.515, 6.331], [7.235, 5.285, 6.46], [4.329, 7.22, 12.025], [2.308, 3.303, 10.555], [0.583, 7.685, 9.844], [9.313, 3.21, 11.185], [7.423, 5.608, 11.866], [4.112, 3.984, 8.522], [5.928, 7.349, 8.47], [10.37, 1.303, 6.122], [6.84, 5.676, 10.37], [6.785, 6.739, 18.966], [1.483, 3.366, 7.814], [7.697, 9.753, 11.573], [4.567, 9.728, 10.959], [8.496, 4.403, 11.947], [4.53, 4.59, 10.904], [8.346, 4.826, 5.343], [7.186, 4.294, 19.493], [3.381, 5.335, 22.846], [10.38, 0.084, 22.843], [10.057, 4.505, 19.943], [6.88, 7.862, 22.656], [5.141, 1.349, 21.012], [1.955, 5.124, 17.513], [3.393, 8.119, 20.498], [5.188, 6.704, 21.018], [1.683, 1.303, 21.002], [5.699, 3.038, 15.667], [10.381, 3.861, 24.232], [1.53, 6.704, 21.044], [8.629, 2.568, 24.603], [8.623, 6.764, 20.888], [1.63, 1.198, 23.126], [9.36, 4.579, 17.411], [5.129, 7.82, 24.612], [3.381, 3.86, 24.229], [8.511, 9.376, 20.546], [5.132, 1.197, 23.126], [3.348, 6.476, 19.26], [4.906, 3.796, 20.449], [9.998, 9.266, 15.504], [3.379, 2.609, 22.642], [8.71, 0.342, 18.984], [5.175, 9.223, 20.516], [1.634, 5.008, 24.663], [3.38, 0.082, 22.84], [8.63, 6.453, 23.143], [1.63, 2.567, 24.597], [0.893, 4.073, 14.508], [0.038, 8.161, 17.016], [8.631, 10.264, 24.66], [10.381, 5.337, 22.85], [6.856, 8.171, 20.499], [10.379, 9.117, 24.238], [1.645, 0.092, 19.1], [3.345, 1.364, 18.892], [5.13, 2.566, 24.598], [10.373, 2.613, 22.645], [8.671, 5.656, 18.978], [5.131, 5.006, 24.662], [10.287, 8.139, 20.529], [10.371, 7.864, 22.657], [8.628, 7.821, 24.618], [6.761, 9.196, 18.382], [6.879, 2.61, 22.643], [2.007, 7.74, 17.232], [8.63, 1.2, 23.128], [6.749, 2.582, 20.506], [5.132, 6.449, 23.14], [6.882, 3.86, 24.231], [8.594, 1.714, 20.871], [6.964, 8.675, 15.562], [8.562, 4.302, 14.804], [5.044, 0.052, 18.649], [3.38, 9.116, 24.235], [6.882, 5.336, 22.848], [1.632, 10.263, 24.657], [1.397, 5.427, 19.454], [5.129, 10.262, 24.658], [1.628, 7.821, 24.61], [8.632, 5.008, 24.664], [5.278, 5.401, 19.386], [3.397, 2.437, 20.565], [6.88, 9.115, 24.238], [1.571, 9.178, 20.618], [1.63, 6.45, 23.14], [6.881, 0.082, 22.843], [3.378, 7.86, 22.655], [4.576, 5.091, 17.555], [1.954, 3.772, 20.323], [6.73, 7.696, 16.989], [10.442, 1.372, 19.083], [8.592, 7.383, 17.416], [0.129, 2.774, 12.036], [6.807, 1.26, 18.998], [10.475, 6.829, 18.927], [8.091, 10.356, 15.167], [0.187, 2.557, 16.319], [8.898, 0.546, 16.946], [10.245, 9.308, 18.771], [0.075, 6.236, 15.674], [9.979, 8.627, 11.831], [1.642, 0.568, 14.652], [3.352, 9.37, 18.861], [6.697, 6.028, 16.226], [0.189, 0.828, 15.782], [1.822, 5.684, 13.892], [1.184, 10.402, 17.114], [3.198, 6.353, 15.295], [3.268, 6.389, 17.047], [0.046, 2.679, 20.578], [6.568, 0.84, 14.578], [10.079, 4.469, 15.72], [6.526, 4.55, 14.957], [4.859, 7.631, 17.19]]}, "structure_after_r2SCAN": {"cell_angstrom": [10.5, 10.5, 30.0], "elements": "O Si Si Si O O O Si O O O Si Si O Si O Si Si Si O Si O O Si O O O Si Si O O O O O Si O O Si O O Si O O O O Si O O Si O O O O Si O Si O O O Si Si O O Si O O O O O O O O O O O O O O O Hf O O O Hf O O O Hf O O Hf O Hf O O O O Hf O O O Hf O O Hf O O Hf Hf Hf O O O Hf O Hf O O O O O Hf Hf Hf Hf O O O Hf Hf O O Hf O O O Hf Hf Hf O Hf O O O O W O O O O O Sc O O O O O O O O W Sc O O W Sc O W Sc O", "tags": "00111100000110111001000110100110001110100111110011010100111110001101111012212111111212121221211121122221122121122121221212122111122212221121222111111111111111111111111111", "positions_angstrom": [[3.377, 3.662, 6.014], [4.443, 4.417, 6.997], [7.231, 6.659, 9.132], [2.484, 0.559, 13.704], [7.925, 7.098, 12.296], [3.754, 4.968, 13.479], [4.053, 10.207, 8.462], [3.452, 9.07, 7.459], [10.32, 10.194, 5.827], [0.429, 7.787, 7.11], [9.6, 4.135, 7.325], [3.608, 8.847, 12.023], [4.779, 0.335, 9.807], [0.727, 4.237, 5.37], [4.66, 1.521, 15.536], [3.32, 9.663, 13.424], [0.836, 7.795, 11.37], [1.226, 7.245, 8.459], [0.24, 4.218, 8.444], [4.405, 0.599, 16.844], [5.361, 7.169, 6.942], [0.87, 9.965, 8.282], [9.397, 2.346, 5.336], [8.472, 8.324, 11.357], [2.13, 8.746, 11.409], [4.699, 8.564, 6.555], [8.247, 1.975, 10.974], [9.644, 3.925, 5.738], [10.428, 0.563, 8.957], [1.117, 6.414, 12.131], [9.039, 10.482, 9.524], [4.219, 6.012, 6.875], [7.773, 5.666, 7.969], [6.551, 6.678, 5.95], [1.392, 2.155, 11.263], [4.333, 1.896, 10.092], [9.942, 3.772, 9.778], [0.819, 9.331, 6.782], [3.267, 1.549, 14.673], [2.749, 7.837, 8.297], [1.814, 3.294, 6.216], [8.204, 7.775, 9.816], [2.302, 1.305, 12.261], [8.794, 0.915, 14.182], [6.085, 5.363, 12.79], [4.518, 5.656, 12.247], [6.019, 4.172, 6.605], [0.948, 5.666, 8.555], [7.816, 0.471, 10.468], [6.404, 0.467, 9.672], [9.992, 1.498, 7.704], [0.808, 1.218, 10.102], [1.41, 1.772, 5.806], [3.805, 3.453, 10.017], [2.364, 9.515, 6.331], [7.235, 5.285, 6.46], [4.249, 7.291, 12.113], [2.265, 3.337, 10.562], [0.522, 7.712, 9.798], [9.281, 3.231, 11.171], [7.414, 5.629, 11.859], [4.112, 3.984, 8.522], [5.928, 7.349, 8.47], [10.37, 1.303, 6.122], [6.822, 5.689, 10.358], [5.902, 6.713, 18.848], [1.483, 3.366, 7.814], [7.715, 9.76, 11.579], [4.489, 9.8, 11.037], [8.504, 4.446, 11.914], [4.359, 4.692, 10.948], [8.346, 4.826, 5.343], [6.345, 4.29, 19.374], [2.547, 5.347, 22.739], [9.546, 0.096, 22.736], [9.213, 4.54, 19.867], [6.046, 7.874, 22.549], [4.316, 1.328, 20.858], [1.054, 5.191, 17.391], [2.551, 8.124, 20.408], [4.338, 6.682, 20.905], [0.856, 1.312, 20.896], [5.032, 3.071, 15.855], [9.547, 3.873, 24.125], [0.716, 6.707, 20.941], [7.795, 2.579, 24.496], [7.769, 6.769, 20.767], [0.797, 1.21, 23.018], [8.588, 4.516, 17.317], [4.296, 7.832, 24.504], [2.547, 3.871, 24.121], [7.709, 9.367, 20.386], [4.298, 1.208, 23.019], [2.501, 6.502, 19.134], [4.086, 3.787, 20.338], [9.32, 9.344, 15.483], [2.545, 2.62, 22.535], [7.95, 0.376, 18.811], [4.357, 9.204, 20.494], [0.8, 5.019, 24.555], [2.547, 0.093, 22.733], [7.797, 6.465, 23.036], [0.796, 2.579, 24.489], [0.227, 4.367, 14.456], [-0.846, 8.038, 16.895], [7.797, 10.276, 24.552], [9.548, 5.349, 22.743], [6.044, 8.155, 20.377], [9.546, 9.128, 24.131], [0.838, 0.121, 18.978], [2.536, 1.394, 18.801], [4.297, 2.578, 24.491], [9.539, 2.624, 22.538], [7.826, 5.627, 18.861], [4.297, 5.018, 24.554], [9.452, 8.173, 20.405], [9.538, 7.876, 22.55], [7.794, 7.833, 24.511], [5.891, 9.159, 18.344], [6.045, 2.622, 22.536], [1.16, 7.81, 17.13], [7.796, 1.212, 23.021], [5.95, 2.59, 20.4], [4.299, 6.46, 23.032], [6.048, 3.871, 24.124], [7.79, 1.743, 20.798], [6.172, 8.733, 15.507], [7.786, 4.318, 14.685], [4.247, 0.102, 18.741], [2.547, 9.127, 24.128], [6.049, 5.347, 22.741], [0.798, 10.274, 24.55], [0.546, 5.445, 19.36], [4.296, 10.274, 24.55], [0.794, 7.832, 24.503], [7.799, 5.02, 24.556], [4.41, 5.396, 19.274], [2.556, 2.461, 20.464], [6.047, 9.126, 24.13], [0.726, 9.185, 20.512], [0.797, 6.462, 23.033], [6.048, 0.094, 22.736], [2.544, 7.872, 22.547], [3.67, 5.122, 17.431], [1.119, 3.776, 20.174], [5.856, 7.737, 16.912], [9.636, 1.414, 18.972], [7.713, 7.395, 17.394], [0.107, 2.81, 12.026], [6.052, 1.262, 18.932], [9.634, 6.846, 18.827], [7.329, 10.412, 15.09], [-0.566, 2.552, 15.936], [8.082, 0.597, 16.825], [9.496, 9.348, 18.594], [-0.965, 6.317, 15.678], [9.987, 8.558, 11.858], [0.976, 0.438, 14.327], [2.553, 9.393, 18.812], [5.871, 6.086, 16.109], [-0.449, 0.787, 15.503], [1.697, 5.287, 13.6], [0.526, 10.698, 16.971], [2.298, 6.336, 15.169], [2.383, 6.43, 16.935], [-0.791, 2.702, 20.478], [5.809, 0.947, 14.57], [9.278, 4.525, 15.609], [5.634, 4.569, 14.885], [3.984, 7.665, 17.044]]}, "run_times": ["melt and quench of 2 cells with the learned potential PET-MAD, 64 runs (170 atoms): 4,254 to 5,451 s each on 4 vCPUs (AMD EPYC).", "r²SCAN relaxation, 128 runs (170 atoms): 150 to 1,060 s each on 16 vCPUs (AMD EPYC, Intel Xeon).", "HSE06 single point, 4 runs (170 atoms): 448 to 1,343 s each on 16 vCPUs (AMD EPYC, Intel Xeon)."]}